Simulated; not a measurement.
{"formula": "TiCoPt2", "space_group": "P4/mmm", "property": "orbital make-up of the electronic states", "method": {"name": "r²SCAN, with Löwdin's projections of the states", "program": "our DFT code", "known_error": "In our tests on 61 crystals, our DFT code and VASP agreed within 0.05 eV on a centre and 1 point on a share nine times in ten, but another choice of orbitals often changes a share by 10 to 60% of itself, and typically moves a centre by 0.1 eV, or by 0.3 for an early metal's d and 0.7 for a metal's p."}, "notes": ["Our DFT code projects the states on free atoms' orbitals, made orthogonal by Löwdin's method, and our own script averages over energy, so counts and shares are approximate.", "A shell's centre is the mean energy of the middle 80% of its filled states, over all its element's atoms, and its marks are the means around their 10% and 90% points. Its count includes its share of the bonds, so a formally empty shell has one too.", "Energies are from the Fermi level, and states are counted down to −12 eV, or −17 for Ti 3d. A shell may have gaps between its marks, so its centre is a mean and needn't be a level. Weight in a distant band can pull a mark far out, and the centre too.", "Densities of states are of both spins, and are converged to about 5%, except beside narrow peaks and in dips. Those at the Fermi level are averaged over about 0.1 eV, so beside a steep edge they take in its tail.", "The rest of the states lies in shells that aren't named, such as most elements' outer s, or in no orbital, as between the atoms. Most metals' empty p shells aren't projected on, so their neighbours' counts and shares take in part of that weight.", "These states are calculated without spin–orbit coupling, which would split Pt 5d.", "The remaining notes are on the crystal's structure and ground state.", "r²SCAN can give a metal moments that are too large, or that the real one lacks, and can choose the wrong order."], "values": {"filled_shells": {"Ti 3d": {"electrons_per_atom": 2.8, "centre_eV": -2.99, "lower_mark_eV": -6.1, "upper_mark_eV": -0.7}, "Co 3d": {"electrons_per_atom": 7.7, "centre_eV": -2.33, "lower_mark_eV": -4.8, "upper_mark_eV": -0.8}, "Pt 5d": {"electrons_per_atom": 8.9, "centre_eV": -4.34, "lower_mark_eV": -6.3, "upper_mark_eV": -2.0}}, "states_at_the_fermi_level_per_eV_per_atom": 0.25, "mean_states_per_eV_per_atom_in_ranges_from_the_fermi_level": {"−1.5 to 0 eV": 0.75, "−0.3 to 0 eV": 0.22, "0 to 0.3 eV": 0.3, "0 to 1.5 eV": 1.19}, "shares_at_the_fermi_level_percent": {"Ti 3d": 33, "Co 3d": 31, "Pt 5d": 25, "the rest": 12}, "states_at_the_fermi_level_per_eV_per_atom_of_its_element": {"Ti 3d": 0.33, "Co 3d": 0.3, "Pt 5d": 0.12}}, "structure": {"cell": {"a": 3.852, "c": 3.782}, "sites": [["Ti", "1a", 0, 0, 0], ["Co", "1c", 0.5, 0.5, 0], ["Pt", "2e", 0, 0.5, 0.5]], "relaxed_in": "r²SCAN", "starting_structure": "a calculated one from the Alexandria database"}, "ground_state": {"method": "r²SCAN", "program": "our DFT code", "energy_above_hull_meV_per_atom": 0, "magnetic_order": "antiferromagnetic"}, "notes_on_the_results": {"notes": ["Within 1.5 eV of the Fermi level the density of states, per eV and atom and averaged over about 0.1 eV, is highest (2.02) at +1.05 eV. Within 1.5 eV of the Fermi level it is lowest (0.20) at −0.10 eV."]}, "run_times": {"this_property": ["Our DFT code, r²SCAN single point with density of states (8 atoms, 405 k-points, 2,601-point k-mesh for the density of states, spin-polarised): 15 s on 16 vCPUs (AMD EPYC)."]}}